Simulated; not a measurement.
{"formula": "TlHgAsS3", "space_group": "Cmce", "property": "large polarons", "method": {"name": "r²SCAN+rVV10, by Fröhlich's model and Feynman's solution of it, from the band masses, the Born charges and the vibrations at Γ, with the response to a field in r²SCAN", "program": "dft", "known_error": "In our tests on six simple semiconductors and halides, the electrons' coupling lay within 20% of the value that follows from measurements in five (listed by Devreese, arXiv:cond-mat/0004497) and was half of it in CuCl (whose measured phonon we took from memory), and holes, edges of d or f bands and compounds of Pb, Bi or Po weren't tested."}, "notes": ["Spin–orbit coupling is left out. Where an edge is made of the levels of Tl or Hg or As, other than s levels, it can change that carrier's mass severalfold, and the other values change with the mass.", "Masses are in electron masses, at the polar phonons' energy from each band edge, and α is the Fröhlich coupling. The model leaves out short-range forces, which can trap a carrier whatever its α.", "Here k is in the reciprocal vectors of the cell that is given.", "The remaining notes are on the crystal's structure and ground state.", "The gap in r²SCAN+rVV10 is typically 20 to 30% too narrow, by our tests."], "caution": "Some of these results are doubtful; see the notes after them.", "structure": {"cell": {"a": 8.156, "b": 9.096, "c": 16.223}, "sites": [["Tl", "8f", 0, 0.1627, 0.0498], ["Hg", "8e", 0.25, 0.3313, 0.25], ["As", "8f", 0, 0.0768, 0.3917], ["S", "8f", 0, 0.1403, 0.2591], ["S", "16g", 0.2191, 0.0774, 0.606]], "relaxed_in": "r²SCAN+rVV10", "starting_structure": "a measured one from the Crystallography Open Database"}, "values": {"electron_frohlich_coupling": 1.61, "electron_polaron_binding_meV": 33, "electron_polaron_mass_m_e": 0.66, "hole_frohlich_coupling": null, "hole_polaron_binding_meV": null, "hole_polaron_mass_m_e": null, "mean_longitudinal_polar_phonon_meV": 20}, "ground_state": {"method": "r²SCAN+rVV10", "program": "dft", "energy_above_hull_meV_per_atom": 1, "magnetic_order": "none"}, "notes_on_the_results": {"notes": ["ε∞ is 7.50 and ε₀ is 18.8, and 1/ε∞ − 1/ε₀, as a mean over directions, is 0.0790. The longitudinal polar modes that screen most lie between 10 and 42 meV. One mean stands for them only roughly.", "Electrons, at Γ: the conductivity mass is 0.46, and α uses ⟨√m⟩² = 0.54. Summed over the polar modes, α is 1.61, and with a mean phonon of 20 meV the length √(ħ/2mω) is 18.8 Å. The polaron is bound by 32.8 meV, and its mass is 0.66. With the band's anisotropy, the coupling adds to the polaron's mass, to first order, as α = 1.91 would in a round band. By direction and band, the masses run from about 0.22 to 1.1 or more, so one mass stands for them only roughly.", "Holes, at a point near k = (0, 1, 0.17): the conductivity mass is 1.3, and α uses ⟨√m⟩² = 1.3. Summed over the polar modes, α is 2.42, and with a mean phonon of 20 meV the length √(ħ/2mω) is 12.4 Å. The polaron is bound by 49.2 meV, and its mass is 2.3. With the band's anisotropy, the coupling adds to the polaron's mass, to first order, as α = 2.76 would in a round band. By direction and band, the masses run from about 0.63 to 2.6 or more, so one mass stands for them only roughly. None of these numbers for the holes counts as a value, since in r²SCAN+rVV10 another valley, or a flat stretch of the band, lies within 0.05 eV of their edge, and the model leaves that out.", "Each band within 0.12 eV of an edge is calculated out to 0.4 Å⁻¹ from it, and interpolated smoothly between the calculated directions. The conductivity mass is from the carriers' mean squared speed in those bands, by Boltzmann's weights. Their kT is set to two fifths of the phonons' energy, so that a parabolic band's current would be carried at that energy.", "For the coupling and the range of masses, a band is taken as a parabola in each direction, which understates α and the polaron's mass where it flattens further out. Where it doesn't reach the phonons' energy, the parabola is fitted where it comes nearest to that, and is rough. In the coupling, a split-off band counts by its Boltzmann factor at 300 K, or is left out if it's over 0.04 eV away and flat in some direction. A polaron's mass is the conductivity mass times the factor that Feynman's whole solution gives for the ellipsoid that best fits its band.", "The lowest vibration at Γ, at 19 cm⁻¹, is too near zero to tell whether the crystal would distort.", "The remaining notes are on the crystal's structure and ground state.", "Learned potentials relaxed some other structures of this formula and put them higher, and DFT didn't calculate them, so one may still be lower."]}, "run_times": {"this_property": ["r²SCAN+rVV10 finite-difference Γ-point phonons with their ground state (24 atoms, 30 k-points): 6.5 min on 16 vCPUs (Intel Xeon).", "r²SCAN DFPT permittivity and Born charges with their ground state (24 atoms, 30 k-points, further k-points of its own for the field's response): 61 s on 16 vCPUs (AMD EPYC).", "r²SCAN+rVV10 single point with band energies, 2 runs (24 atoms, 16 k-points): 30 s (bands at 106 k-points) and 37 s (bands at 56 k-points) on 16 vCPUs (Intel Xeon).", "r²SCAN+rVV10 single point with band energies (24 atoms, 16 k-points, bands at 1 k-point): 16 s on 4 vCPUs (Intel Xeon).", "Together these used 2.3 vCPU-hours."]}}